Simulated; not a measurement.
{"formula": "BiAlO3", "space_group": "R3c", "property": "vacancy", "of": {"defect": "O vacancy", "charge": 0}, "method": {"name": "r²SCAN supercell, relaxed in a fixed cell", "program": "dft", "known_error": "In 25 pure metals the vacancy's energy was 0.3 eV from the measured one on average and up to 1.1 eV off, and O's in twelve oxides 0.8 eV and up to 1.9; no alloy or metallic compound was checked, and of magnetic compounds only two oxides, whose O vacancies were 0.3 and 0.9 eV too high."}, "notes": ["It is in a supercell of 80 atoms that repeats every 10.7 Å.", "In the compound the chemical potential of O is at most its element's, and wherever it is lower, the vacancy costs less by as much.", "Only the neutral defect was calculated, though in a crystal with a gap a charged one may cost less.", "The values leave out spin–orbit coupling.", "The remaining notes are on the crystal's structure and ground state.", "The measured crystal that matches it was made under high pressure, and may be only metastable at normal pressure.", "A real form can lie above another if it is made at high pressure or temperature. DFT can also misrank two forms, as r²SCAN puts rutile above anatase, and hcp Co above bcc.", "With spin–orbit coupling a gap in r²SCAN is usually too narrow, so it needn't be nearer the real one than the gap without."], "caution": "The crystal's structure or ground state is in some doubt; see the notes after the results.", "values": {"formation_energy_with_its_atom_put_in_its_element_eV": 5.18, "the_same_with_no_atom_moved_eV": 5.81, "element_as": "O₂ molecules", "change_of_net_moment_muB": 0.0}, "structure": {"cell": {"a": 5.373, "c": 13.358}, "sites": [["Bi", "6a", 0, 0, 0], ["Al", "6a", 0, 0, 0.2241], ["O", "18b", 0.1352, 0.3445, 0.295]], "relaxed_in": "r²SCAN", "starting_structure": "a measured one from the Crystallography Open Database"}, "ground_state": {"method": "r²SCAN", "program": "dft", "energy_above_hull_meV_per_atom": 53, "magnetic_order": "none"}, "notes_on_the_results": {"notes": ["Relaxing moves the nearest atoms: 2 Al by 0.19 Å outwards on average.", "The crystal's gap in r²SCAN is 3.45 eV, and the vacancy leaves 2.0 electrons in it, about 1.7 eV above the valence band.", "A learned potential (PET-OMat) gave DFT its first guess. It also pushed the atoms around this vacancy to look for other minima, and the lowest that it reached in that way led DFT to the same energy as another starting structure. From the undistorted crystal, DFT reached the same energy.", "The remaining notes are on the crystal's structure and ground state.", "Another structure of this formula, one built by analogy with a form of BiGaO₃, in space group Pcca, lies 7 meV per atom below the crystal.", "Without spin–orbit coupling, a wide gap in r²SCAN of an oxide of Bi is typically within about 10% of the measured edge of absorption."]}, "run_times": {"this_property": ["The learned potential PET-OMat, relaxations of a supercell with a vacancy (79 atoms, 1 defect position): 32 s on 16 vCPUs (Intel Xeon).", "r²SCAN relaxation in a fixed cell, 4 runs (9 k-points): from 33 s (80 atoms, 6 steps) to 61 s (79 atoms, 10 steps) on 16 vCPUs (AMD EPYC), summing to 3.1 min.", "r²SCAN single point, 8 runs (79 atoms): from 26 s (9 k-points) to 61 s (9 k-points, spin-polarised) on 16 vCPUs, summing to 5.5 min.", "r²SCAN single point, 2 runs (10 atoms): 5 s (128 k-points) and 5 s (72 k-points) on 4 vCPUs (AMD EPYC).", "Together these used 2.4 vCPU-hours.", "Its runs, timed or not, include those on the perfect crystal, but not any shared ones behind its element's energy."]}}